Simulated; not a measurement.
{"formula": "Ni2RhInB", "space_group": "P4/mmm", "property": "optical response and colour of a metal", "method": {"name": "r²SCAN", "program": "dft", "known_error": "In our tests on 21 metals, its reflectance near 633 nm missed the measured one by 4 percentage points in the median, but by 19 to 28 in copper, TiN and AuAl₂, and in an earlier test by 38 in VN."}, "notes": ["The spectrum is that of independent particles, without local fields or spin–orbit coupling. The free electrons' damping isn't calculated, but taken as 0.1 eV. The transitions between bands are smeared by 0.1 eV, and their lifetimes, which would smooth peaks and dips, are left out.", "A reflectance is a flat surface's at normal incidence, and the colour is that of its mirror reflection in daylight. They and ε are means over polarisations. The film is free-standing and has that mean ε, and the sunlight is AM1.5G. The sphere is far smaller than the wavelength, and a value for a range is a mean over photon energy.", "The lowest plasmon is taken as the first energy at which ε₁ rises through zero with an ε₂ under 2, or under 5 if that zero is sharp. The strongest peak of energy loss can lie far higher. Over 8 eV ε₁ often grazes zero, so the plasmon can be many eV wide, and another zero could have counted. Its energy hasn't been tested against measurement."], "values": {"unscreened_plasma_energy_of_free_electrons_eV": 4.11, "least_unscreened_plasma_energy_over_polarisations_eV": 3.7, "polarisation_of_plasmon_and_onset": "across c", "lowest_plasmon_eV": 15.13, "interband_onset_eV": null, "reflectance_percent": {"450 nm": 42, "550 nm": 51, "633 nm": 51, "650 nm": 51}, "permittivity_at_633_nm": {"ε1": -0.97, "ε2": 15}, "interband_ε2": {"0.5 eV": 23, "0.75 eV": 20, "1 eV": 27, "1.25 eV": 33, "1.5 eV": 27, "2 eV": 15, "3 eV": 6.9, "5 eV": 8.0}, "plasmonic_quality_−ε1/ε2_at_633_nm": 0.06, "colour_CIELAB": {"L*": 76, "a*": -3, "b*": 8, "C*": 9}, "sunlight_absorbed_by_an_opaque_piece_percent": 46, "daylight_through_a_10_nm_film_percent": 31, "width_of_hyperbolic_range_eV": 0.0, "absorption_of_a_small_sphere_in_water_um2_per_um3": {"400 to 700 nm": 22, "700 to 1350 nm": 5.5}, "mean_interband_ε2_from_800_to_2500_nm": 26}, "structure": {"cell": {"a": 3.916, "c": 4.053}, "sites": [["Ni", "2e", 0, 0.5, 0.5], ["Rh", "1a", 0, 0, 0], ["In", "1c", 0.5, 0.5, 0], ["B", "1b", 0, 0, 0.5]], "relaxed_in": "r²SCAN", "starting_structure": "a calculated one from the Alexandria database"}, "ground_state": {"method": "r²SCAN", "program": "dft", "energy_above_hull_meV_per_atom": 91, "magnetic_order": "none"}, "notes_on_the_results": {"notes": ["The free electrons' plasma energy is 4.11 eV (4.3 across c and 3.7 along c). The plasmon is given for light polarised across c, where the crystal conducts best. That polarisation's ε₁ first rises through zero at 0.86 eV, but with an ε₂ of 27 that is too damped to count as a plasmon. The lowest zero that is sharp, or has little loss, is the plasmon at 15.13 eV.", "Up to 8 eV, the mean ε₂ of the transitions between bands has local peaks of 34 at 1.3 eV, 10 at 4.4 eV and 12 at 6.3 eV. For light polarised across c, the ε₂ of the transitions between bands is already over 1 at 0.3 eV, the lowest energy that is looked at, so no onset is given. A clear window, in which it stays under 1 just above the plasmon, is looked for only where the plasmon lies under 5 eV.", "At 633 nm, by axis, ε is 0.21 + 15i across c and −3.3 + 16i along c. Depending on the polarisation, it reflects 49% across c and 54% along c, a contrast of 6 points by the unrounded values.", "Between 0.5 and 5 eV, a small sphere of it in water absorbs with its most prominent peak at 2.90 eV, where its cross-section for each volume is 33 μm² per μm³ and ε is −0.83 + 7.5i for the polarisation that absorbs most. The sphere's plasmon needs ε₁ near −3.5 and a small ε₂.", "From 2.74 eV to 3.01 eV, ε₁ is negative for one polarisation and positive for another, and that is the widest of several such stretches. But to count as hyperbolic it has to be larger in size than ε₂ in both, and no such range is 0.05 eV wide. Within that stretch it comes nearest at 2.84 eV, where ε is −1.3 + 8.0i across c and 1.3 + 7.4i along c."]}, "run_times": {"this_property": ["r²SCAN single point with independent-particle optics (5 atoms, 896 k-points, 448-point k-mesh for the optics, 72 bands, k·p interpolation between the k-points): 43 s on 4 vCPUs (AMD EPYC)."]}}